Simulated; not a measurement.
{"formula": "KMgAlH6", "space_group": "P312", "property": "relaxed structure and formation energy", "method": {"name": "r²SCAN", "program": "dft", "known_error": "On compounds other than oxides and halides in our tests, it missed measured formation enthalpies by 0.06 eV per atom and volumes by 1.6% on average. Its competing phases and elements may have used any of our builds. Put on one zero, their energies agreed within 0.13 meV per atom in nine of ten, but about one magnetic run in fifty ended in another state."}, "notes": ["A learned potential took the relaxation's first steps, and DFT finished it. No distortion of lower symmetry was looked for, except any that an order of spins or orbitals brings, so the crystal may be unstable against one.", "The hull is built from a list of measured and predicted phases of these elements, in the same method. Most of those were relaxed by a learned potential and then loosely by DFT, which in a few left the potential's cell as it was.", "The formation energy leaves out zero-point energy, which matters with so much hydrogen.", "The formation energy is relative to bcc K, hcp Mg, fcc Al and H₂ molecules.", "Our list of phases has no other structure of this formula, so none was compared.", "The gap in r²SCAN is typically 20 to 30% too narrow, by our tests."], "values": {"formation_energy_eV_per_atom": -0.254, "energy_above_hull_meV_per_atom": 17, "cohesive_energy_eV_per_atom": 2.5, "band_gap_eV": 3.58, "gap_is_direct": true, "least_direct_gap_eV": 3.58, "density_g_per_cm3": 1.36, "volume_Å3_per_atom": 13.1, "magnetic_order": "none", "dimensions_of_bonding": 3, "is_polar": false, "nearest_neighbours_Å": {"Al–H": 1.75, "Mg–H": 1.93, "K–H": 2.6}, "neighbours": {"K": "6 H at 2.60 Å [KH₆ octahedron, angles 76 to 107°]", "Mg": "6 H at 1.93 Å [MgH₆ octahedron, angles 75 to 96°]", "Al": "6 H at 1.75 Å [AlH₆ octahedron, angles 84 to 96°]", "H": "1 Al at 1.75 Å, 1 Mg at 1.93 Å and 1 K at 2.60 Å"}, "shortest_distances_of_other_pairs_Å": {"Mg–Al": 2.83}, "lowest_mixture_of_other_formulas": [{"formula": "KAlH4", "space_group": "Pnma", "share_of_atoms": 0.667, "formation_energy_eV_per_atom": -0.274, "structure_is_from": "the Materials Project"}, {"formula": "MgH2", "space_group": "P4_2/mnm", "share_of_atoms": 0.333, "formation_energy_eV_per_atom": -0.265, "structure_is_from": "the Materials Project"}], "energy_above_that_mixture_meV_per_atom": 17}, "structure": {"cell": {"a": 4.906, "c": 5.655}, "sites": [["K", "1a", 0, 0, 0], ["Mg", "1d", "1/3", "2/3", 0.5], ["Al", "1f", "2/3", "1/3", 0.5], ["H", "6l", 0.3902, 0.0282, 0.6775]], "relaxed_in": "r²SCAN", "before_relaxation": {"source": "a calculated one from the Alexandria database", "space_group": "P312", "cell": {"a": 4.9, "c": 5.589}, "sites": [["K", "1a", 0, 0, 0], ["Mg", "1d", "1/3", "2/3", 0.5], ["Al", "1f", "2/3", "1/3", 0.5], ["H", "6l", 0.3886, 0.0277, 0.6814]]}}, "notes_on_the_results": {"notes": ["Through its 6 H, Mg shares edges with 3 Al. Through its 6 H, Al shares edges with 3 Mg. That count leaves out K.", "No moments survive from a start with parallel spins.", "The band gap is direct, at Γ."]}, "run_times": {"relaxation_and_ground_state": ["The learned potential PET-MAD, first guess at the structure, which DFT may not use (9 atoms): 8 s on 4 vCPUs (AMD EPYC).", "r²SCAN single point, 2 runs (9 atoms): 10 s (81 k-points, spin-polarised) and 12 s (448 k-points) on 4 vCPUs (Intel Xeon).", "r²SCAN relaxation (9 atoms, 81 k-points, 6 steps): 11 s on 4 vCPUs (Intel Xeon).", "r²SCAN single point with band energies, 2 runs (9 atoms, 81 k-points): 8 s (bands at 9 k-points) and 13 s (bands at 95 k-points) on 4 vCPUs (Intel Xeon).", "Together these used 4.1 vCPU-minutes."]}}